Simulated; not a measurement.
{"formula": "MgSiTeO6", "space_group": "P-31c", "property": "dielectric response", "method": {"name": "r²SCAN perturbation theory, at 0 K", "program": "dft", "known_error": "In our tests against measurements, in r²SCAN, electronic permittivities of main-group and closed-shell compounds were typically 4% too high (65 crystals), and static ones under 20 were 4% off (85, mostly measured at room temperature)."}, "notes": ["The indices and the reflectance, at normal incidence, hold well below the gap and above the vibrations, and the polarisability is by Clausius and Mossotti's relation. A single permittivity is a mean over directions, and the single index and the reflectance follow from the mean electronic permittivity. The principal indices are listed lowest first, and the birefringence is their spread.", "Tensors have x along a and y in the plane of a and b, and a Born tensor is that of the atom at its site's listed position, with a row for each direction of the field.", "The listed frequencies are harmonic, at Γ and transverse, with each degenerate set given once. Stability away from Γ wasn't calculated.", "The values leave out spin–orbit coupling.", "The remaining notes are on the crystal's structure and ground state.", "The gap in r²SCAN is typically 20 to 30% too narrow, by our tests."], "structure": {"cell": {"a": 4.851, "c": 9.052}, "sites": [["Mg", "2b", 0, 0, 0], ["Si", "2c", "1/3", "2/3", 0.25], ["Te", "2d", "2/3", "1/3", 0.25], ["O", "12i", 0.0199, 0.3707, 0.1381]], "relaxed_in": "r²SCAN", "starting_structure": "a calculated one from the Alexandria database"}, "values": {"static_permittivity": 9.2, "electronic_permittivity": 3.32, "ionic_permittivity": 5.88, "refractive_index": 1.82, "principal_refractive_indices": [1.696, 1.882, 1.882], "birefringence": 0.185, "reflectance_below_the_gap": 0.085, "electronic_polarisability_Å3_per_formula_unit": 9.6, "static_permittivity_tensor": [[10.1, 0, 0], [0, 10.1, 0], [0, 0, 7.47]], "electronic_permittivity_tensor": [[3.54, 0, 0], [0, 3.54, 0], [0, 0, 2.88]], "born_charges_e": [{"site": "Mg", "mean": 2.39, "tensor": [[2.26, -0.21, 0], [0.21, 2.26, 0], [0, 0, 2.65]]}, {"site": "Si", "mean": 3.6, "tensor": [[4.24, 0, 0], [0, 4.24, 0], [0, 0, 2.32]]}, {"site": "Te", "mean": 4.7, "tensor": [[5.2, 0, 0], [0, 5.2, 0], [0, 0, 3.7]]}, {"site": "O", "mean": -1.78, "tensor": [[-2.1, -0.35, 0.06], [-0.26, -1.8, -0.27], [0.22, -0.3, -1.45]]}], "infrared_active_frequencies_cm-1": [229, 241, 262, 271, 284, 376, 383, 486, 525, 596, 638, 661, 711, 756], "permittivity_that_each_adds": [0.2, 0.02, 0.88, 0.93, 0.29, 0.06, 1.44, 0.07, 0.01, 1.56, 0.09, 0.04, 0.25, 0.02], "other_optical_frequencies_cm-1": [91, 141, 247, 326, 345, 383, 400, 435, 453, 493, 528, 608, 635, 652, 696, 706, 738, 738, 748, 833], "highest_polar_longitudinal_frequency_cm-1": 836}, "ground_state": {"method": "r²SCAN", "program": "dft", "energy_above_hull_meV_per_atom": 49, "magnetic_order": "none"}, "notes_on_the_results": {"notes": ["Of the 5.88 that the ions add to the mean permittivity, 1.56 comes from the vibration at 596 cm⁻¹ (kinetic energy 58% O and 41% Si), 1.44 from that at 383 cm⁻¹ (77% O and 21% Te) and 0.93 from that at 271 cm⁻¹ (80% Mg and 13% O). The lowest vibration that adds 0.1 or more is at 229 cm⁻¹ (35% Te, 34% Si and 31% O), and adds 0.20. The polar vibrations' mean frequency, weighted by what each adds and taken over inverse squares, is 346 cm⁻¹.", "The lowest optical vibration's kinetic energy is 54% Te, 35% O and 11% Si, and the highest one's 64% O, 25% Si and 12% Te.", "The structure's symmetry forbids piezoelectricity."]}, "run_times": {"this_property": ["r²SCAN DFPT Γ-point phonons, permittivity and Born charges with their ground state (18 atoms, 75 k-points, further k-points of its own for the field's response): 41 s on 16 vCPUs (Intel Xeon)."]}}